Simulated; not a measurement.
{"formula": "Ba3Pt2Bi3", "space_group": "Cmcm", "property": "optical response and colour of a metal", "method": {"name": "r²SCAN+rVV10", "program": "dft", "known_error": "In our tests on 21 metals, its reflectance near 633 nm missed the measured one by 4 percentage points in the median, but by 19 to 28 in copper, TiN and AuAl₂, and in an earlier test by 38 in VN."}, "notes": ["The spectrum is that of independent particles, without local fields or spin–orbit coupling. The free electrons' damping isn't calculated, but taken as 0.1 eV. The transitions between bands are smeared by 0.1 eV, and their lifetimes, which would smooth peaks and dips, are left out.", "A reflectance is a flat surface's at normal incidence, and the colour is that of its mirror reflection in daylight. They and ε are means over polarisations. The film is free-standing and has that mean ε, and the sunlight is AM1.5G. The sphere is far smaller than the wavelength, and a value for a range is a mean over photon energy. The dip is the lowest clear local minimum from 390 to 750 nm, and its place is only rough.", "The lowest plasmon is taken as the first energy at which ε₁ rises through zero with an ε₂ under 2, or under 5 if that zero is sharp. The strongest peak of energy loss can lie far higher. Over 8 eV ε₁ often grazes zero, so the plasmon can be many eV wide, and another zero could have counted. Its energy hasn't been tested against measurement."], "structure": {"cell": {"a": 4.893, "b": 12.238, "c": 16.617}, "sites": [["Ba", "4c", 0, 0.1294, 0.25], ["Ba", "8f", 0, 0.4176, 0.1094], ["Pt", "8f", 0, 0.2978, 0.6], ["Bi", "4c", 0, 0.825, 0.25], ["Bi", "8f", 0, 0.14, 0.033]], "relaxed_in": "r²SCAN+rVV10", "starting_structure": "a calculated one from the Alexandria database"}, "values": {"unscreened_plasma_energy_of_free_electrons_eV": 2.41, "least_unscreened_plasma_energy_over_polarisations_eV": 2.02, "polarisation_of_plasmon_and_onset": "along a", "lowest_plasmon_eV": 11.14, "interband_onset_eV": null, "reflectance_percent": {"450 nm": 41, "550 nm": 40, "633 nm": 35, "650 nm": 35}, "permittivity_at_633_nm": {"ε1": 8.4, "ε2": 9.4}, "dip_in_reflectance": {"wavelength_nm": 690, "reflectance_percent": 34}, "interband_ε2": {"0.5 eV": 28, "0.75 eV": 17, "1 eV": 14, "1.25 eV": 12, "1.5 eV": 12, "2 eV": 9.6, "3 eV": 13, "5 eV": 6.9}, "colour_CIELAB": {"L*": 69, "a*": -5, "b*": -3, "C*": 6}, "sunlight_absorbed_by_an_opaque_piece_percent": 58, "daylight_through_a_10_nm_film_percent": 34, "width_of_hyperbolic_range_eV": 0.0, "absorption_of_a_small_sphere_in_water_um2_per_um3": {"400 to 700 nm": 13, "700 to 1350 nm": 7.9}, "mean_interband_ε2_from_800_to_2500_nm": 16}, "ground_state": {"method": "r²SCAN+rVV10", "program": "dft", "energy_above_hull_meV_per_atom": 36, "magnetic_order": "none"}, "notes_on_the_results": {"notes": ["The free electrons' plasma energy is 2.41 eV (2.9 along a, 2.0 along b and 2.2 along c). The plasmon is given for light polarised along a, where the crystal conducts best. That polarisation's ε₁ first rises through zero at 1.09 eV, but with an ε₂ of 15 that is too damped to count as a plasmon. The lowest zero that is sharp, or has little loss, is the plasmon at 11.14 eV.", "Up to 8 eV, the mean ε₂ of the transitions between bands has a local peak of 16 at 2.5 eV. For light polarised along a, the ε₂ of the transitions between bands is already over 1 at 0.3 eV, the lowest energy that is looked at, so no onset is given. A clear window, in which it stays under 1 just above the plasmon, is looked for only where the plasmon lies under 5 eV.", "At 633 nm, depending on the polarisation, it reflects 34% along a, 32% along b and 40% along c, a contrast of 8 points.", "Between 0.5 and 5 eV, a small sphere of it in water absorbs with its most prominent peak at 1.69 eV, where its cross-section for each volume is 11 μm² per μm³ and ε is 3.1 + 9.0i for the polarisation that absorbs most. By 5 eV that cross-section has risen further, to 65. The sphere's plasmon needs ε₁ near −3.5 and a small ε₂.", "From 3.87 eV to 4.76 eV, ε₁ is negative for one polarisation and positive for another, and that is the widest of several such stretches. But to count as hyperbolic it has to be larger in size than ε₂ in both, and no such range is 0.05 eV wide. Within that stretch it comes nearest at 4.04 eV, where ε is 3.2 + 9.1i along a, 1.3 + 9.3i along b and −1.3 + 9.2i along c."]}, "run_times": {"this_property": ["r²SCAN+rVV10 single point with independent-particle optics (16 atoms, 180 k-points, 296 bands, k·p interpolation between the k-points): 1.9 min on 16 vCPUs (AMD EPYC)."]}}